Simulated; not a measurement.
{"formula": "V3Cr3B4", "space_group": "Amm2", "property": "orbital make-up of the electronic states", "method": {"name": "r²SCAN, with Löwdin's projections of the states", "program": "our DFT code", "known_error": "In our tests on 61 crystals, our DFT code and VASP agreed within 0.05 eV on a centre and 1 point on a share nine times in ten, but another choice of orbitals often changes a share by 10 to 60% of itself, and typically moves a centre by 0.1 eV, or by 0.3 for an early metal's d and 0.7 for a metal's p."}, "notes": ["Our DFT code projects the states on free atoms' orbitals, made orthogonal by Löwdin's method, and our own script averages over energy, so counts and shares are approximate.", "A shell's centre is the mean energy of the middle 80% of its filled states, over all its element's atoms, and its marks are the means around their 10% and 90% points. Its count includes its share of the bonds, so a formally empty shell has one too.", "Energies are from the Fermi level, and states are counted down to −17 eV. A shell may have gaps between its marks, so its centre is a mean and needn't be a level. Weight in a distant band can pull a mark far out, and the centre too.", "Densities of states are of both spins, and are converged to about 5%, except beside narrow peaks and in dips. Those at the Fermi level are averaged over about 0.1 eV, so beside a steep edge they take in its tail.", "The rest of the states lies in shells that aren't named, such as most elements' outer s, or in no orbital, as between the atoms. Most metals' empty p shells aren't projected on, so their neighbours' counts and shares take in part of that weight.", "The remaining notes are on the crystal's structure and ground state.", "r²SCAN puts the magnetic metals Cr, Fe and Co too low in energy beside many of their compounds, so one that has been made can seem unstable, most of all where that element is among its competing phases."], "values": {"filled_shells": {"V 3d": {"electrons_per_atom": 3.9, "centre_eV": -2.58, "lower_mark_eV": -5.6, "upper_mark_eV": -0.8}, "Cr 3d": {"electrons_per_atom": 5.2, "centre_eV": -2.81, "lower_mark_eV": -5.9, "upper_mark_eV": -0.9}, "B 2p": {"electrons_per_atom": 2.6, "centre_eV": -4.5, "lower_mark_eV": -8.1, "upper_mark_eV": -2.4}}, "states_at_the_fermi_level_per_eV_per_atom": 0.42, "mean_states_per_eV_per_atom_in_ranges_from_the_fermi_level": {"−1.5 to 0 eV": 0.4, "−0.3 to 0 eV": 0.36, "0 to 0.3 eV": 0.6, "0 to 1.5 eV": 0.91}, "shares_at_the_fermi_level_percent": {"V 3d": 49, "Cr 3d": 44, "B 2p": 5, "the rest": 2}, "states_at_the_fermi_level_per_eV_per_atom_of_its_element": {"V 3d": 0.68, "Cr 3d": 0.61, "B 2p": 0.051}}, "structure": {"cell": {"a": 2.917, "b": 7.94, "c": 7.996}, "sites": [["V", "2a", 0, 0, 0], ["V", "4e", 0.5, 0.2486, 0.4271], ["Cr", "2a", 0, 0, 0.3572], ["Cr", "4d", 0, 0.1764, 0.6772], ["B", "2b", 0.5, 0, 0.5654], ["B", "2b", 0.5, 0, 0.7886], ["B", "4e", 0.5, 0.1137, 0.1788]], "relaxed_in": "r²SCAN", "starting_structure": "a calculated one from the Alexandria database"}, "ground_state": {"method": "r²SCAN", "program": "our DFT code", "energy_above_hull_meV_per_atom": 90, "magnetic_order": "none"}, "notes_on_the_results": {"notes": ["Within 1.5 eV of the Fermi level the density of states, per eV and atom and averaged over about 0.1 eV, is highest (1.50) at +1.30 eV. Within 1.5 eV of the Fermi level it is lowest (0.30) at −0.60 eV."]}, "run_times": {"this_property": ["Our DFT code, r²SCAN single point with density of states (10 atoms, 588 k-points, 3,168-point k-mesh for the density of states): 20 s on 16 vCPUs (AMD EPYC)."]}}